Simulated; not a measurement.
{"formula": "Fe2TiO5", "space_group": "Cmcm", "property": "infrared spectrum", "method": {"name": "r²SCAN+U (U = 2.5 eV on Fe and 1.4 eV on Ti), from the harmonic vibrations at Γ and the Born charges, with those charges from Berry phases, and with the electronic permittivity in HSE06", "program": "dft", "known_error": "In our tests of r²SCAN on 200 measured infrared and Raman lines of 41 crystals, half of the frequencies were within 1.6% and nine in ten within 7%, soft ones worst, but no intensity was compared with a measurement; none of those tests was on a magnet."}, "notes": ["In our tests HSE06's electronic permittivity was 5% below the measured one in MnO, and 7 to 25% below PBEsol+U's in four oxides.", "By symmetry, the optical modes are 8Ag + 5B1g + 3B2g + 8B3g, seen in Raman spectra alone; 7B1u + 7B2u + 4B3u, seen in infrared spectra alone; and 3Au, seen in neither.", "Only a few kinds of bond are examined in naming a mode's motion, so it may also stretch others.", "The magnetic order has less symmetry than the atoms, and the modes are averaged over its domains, so any splitting that it causes is left out.", "The lines are at their harmonic, transverse frequencies. Stability away from Γ wasn't calculated. Intensities are areas, averaged over directions and for a mole of the formula as it's written. A relative one has the largest as 100, and is null where symmetry forbids the line. Brackets give the direction of the field that is absorbed. Only the main shares of the kinetic energy are given.", "The remaining notes are on the crystal's structure and ground state.", "A real form can lie above another if it is made at high pressure or temperature. DFT can also misrank two forms, as r²SCAN puts rutile above anatase, and hcp Co above bcc.", "In our tests on oxides, the gap in r²SCAN with a U missed measured ones by 0.5 eV on average, and was about as often too wide as too narrow.", "r²SCAN+U can choose the wrong magnetic order, or give one to a crystal that really has none."], "values": {"infrared_active_lines": 18, "strongest_line_cm-1": 464, "its_intensity_km_per_mol": 3039, "total_intensity_km_per_mol": 10801, "highest_polar_longitudinal_frequency_cm-1": 848, "lines": [{"frequency_cm-1": 127, "symmetry": "B1u (∥ c)", "relative_intensity": 0, "raman_active": false, "kinetic_energy": "Fe 61%, O 38%"}, {"frequency_cm-1": 135, "symmetry": "B1g", "relative_intensity": null, "raman_active": true, "kinetic_energy": "Ti 55%, O 26%, Fe 19%"}, {"frequency_cm-1": 137, "symmetry": "Au", "relative_intensity": null, "raman_active": false, "kinetic_energy": "Fe 71%, O 29%"}, {"frequency_cm-1": 144, "symmetry": "Ag", "relative_intensity": null, "raman_active": true, "kinetic_energy": "Ti 47%, Fe 28%, O 24%"}, {"frequency_cm-1": 166, "symmetry": "B2g", "relative_intensity": null, "raman_active": true, "kinetic_energy": "O 91%"}, {"frequency_cm-1": 170, "symmetry": "B3g", "relative_intensity": null, "raman_active": true, "kinetic_energy": "Fe 89%"}, {"frequency_cm-1": 199, "symmetry": "B3u (∥ a)", "relative_intensity": 2, "raman_active": false, "kinetic_energy": "Ti 65%, Fe 29%"}, {"frequency_cm-1": 199, "symmetry": "B1g", "relative_intensity": null, "raman_active": true, "kinetic_energy": "Fe 52%, O 46%"}, {"frequency_cm-1": 201, "symmetry": "B2u (∥ b)", "relative_intensity": 0, "raman_active": false, "kinetic_energy": "Fe 65%, O 33%"}, {"frequency_cm-1": 210, "symmetry": "Ag", "relative_intensity": null, "raman_active": true, "kinetic_energy": "Fe 96%"}, {"frequency_cm-1": 212, "symmetry": "B2g", "relative_intensity": null, "raman_active": true, "kinetic_energy": "Fe 84%, O 16%"}, {"frequency_cm-1": 216, "symmetry": "B1u (∥ c)", "relative_intensity": 59, "raman_active": false, "kinetic_energy": "O 66%, Fe 28%", "motion": "stretches Fe–O"}, {"frequency_cm-1": 233, "symmetry": "Au", "relative_intensity": null, "raman_active": false, "kinetic_energy": "O 84%, Fe 16%"}, {"frequency_cm-1": 241, "symmetry": "B1g", "relative_intensity": null, "raman_active": true, "kinetic_energy": "O 44%, Ti 37%, Fe 19%"}, {"frequency_cm-1": 241, "symmetry": "B3g", "relative_intensity": null, "raman_active": true, "kinetic_energy": "O 45%, Ti 38%, Fe 17%"}, {"frequency_cm-1": 261, "symmetry": "B2u (∥ b)", "relative_intensity": 0, "raman_active": false, "kinetic_energy": "O 69%, Ti 20%"}, {"frequency_cm-1": 265, "symmetry": "B3u (∥ a)", "relative_intensity": 9, "raman_active": false, "kinetic_energy": "O 86%"}, {"frequency_cm-1": 289, "symmetry": "B1u (∥ c)", "relative_intensity": 23, "raman_active": false, "kinetic_energy": "O 61%, Fe 35%", "motion": "stretches Fe–O"}, {"frequency_cm-1": 299, "symmetry": "B3g", "relative_intensity": null, "raman_active": true, "kinetic_energy": "Fe 50%, O 43%"}, {"frequency_cm-1": 312, "symmetry": "B2u (∥ b)", "relative_intensity": 20, "raman_active": false, "kinetic_energy": "Fe 48%, O 44%", "motion": "stretches Fe–O"}, {"frequency_cm-1": 313, "symmetry": "Ag", "relative_intensity": null, "raman_active": true, "kinetic_energy": "O 76%, Fe 23%", "motion": "stretches Fe–O"}, {"frequency_cm-1": 351, "symmetry": "Ag", "relative_intensity": null, "raman_active": true, "kinetic_energy": "O 85%"}, {"frequency_cm-1": 352, "symmetry": "B3g", "relative_intensity": null, "raman_active": true, "kinetic_energy": "O 69%, Fe 31%"}, {"frequency_cm-1": 366, "symmetry": "B1u (∥ c)", "relative_intensity": 23, "raman_active": false, "kinetic_energy": "Ti 53%, O 32%", "motion": "stretches Ti–O"}, {"frequency_cm-1": 391, "symmetry": "Ag", "relative_intensity": null, "raman_active": true, "kinetic_energy": "O 62%, Fe 23%", "motion": "stretches Ti–O"}, {"frequency_cm-1": 401, "symmetry": "B3g", "relative_intensity": null, "raman_active": true, "kinetic_energy": "O 76%", "motion": "stretches Fe–O"}, {"frequency_cm-1": 401, "symmetry": "B1u (∥ c)", "relative_intensity": 3, "raman_active": false, "kinetic_energy": "O 86%", "motion": "stretches Fe–O"}, {"frequency_cm-1": 413, "symmetry": "B2u (∥ b)", "relative_intensity": 53, "raman_active": false, "kinetic_energy": "O 69%, Ti 17%", "motion": "stretches Ti–O"}, {"frequency_cm-1": 420, "symmetry": "B2u (∥ b)", "relative_intensity": 5, "raman_active": false, "kinetic_energy": "O 71%, Ti 28%"}, {"frequency_cm-1": 441, "symmetry": "B3g", "relative_intensity": null, "raman_active": true, "kinetic_energy": "O 97%", "motion": "stretches Ti–O and Fe–O"}, {"frequency_cm-1": 443, "symmetry": "Ag", "relative_intensity": null, "raman_active": true, "kinetic_energy": "O 57%, Ti 28%"}, {"frequency_cm-1": 464, "symmetry": "B3u (∥ a)", "relative_intensity": 100, "raman_active": false, "kinetic_energy": "O 81%", "motion": "stretches Ti–O and Fe–O"}, {"frequency_cm-1": 475, "symmetry": "B1u (∥ c)", "relative_intensity": 2, "raman_active": false, "kinetic_energy": "O 89%"}, {"frequency_cm-1": 486, "symmetry": "B1g", "relative_intensity": null, "raman_active": true, "kinetic_energy": "O 89%", "motion": "stretches Ti–O"}, {"frequency_cm-1": 492, "symmetry": "B3g", "relative_intensity": null, "raman_active": true, "kinetic_energy": "O 82%, Ti 18%", "motion": "stretches Fe–O"}, {"frequency_cm-1": 516, "symmetry": "Ag", "relative_intensity": null, "raman_active": true, "kinetic_energy": "O 96%", "motion": "stretches Fe–O"}, {"frequency_cm-1": 567, "symmetry": "B2u (∥ b)", "relative_intensity": 0, "raman_active": false, "kinetic_energy": "O 89%", "motion": "stretches Fe–O"}, {"frequency_cm-1": 572, "symmetry": "Au", "relative_intensity": null, "raman_active": false, "kinetic_energy": "O 87%", "motion": "stretches Fe–O"}, {"frequency_cm-1": 621, "symmetry": "B1u (∥ c)", "relative_intensity": 20, "raman_active": false, "kinetic_energy": "O 94%", "motion": "stretches Fe–O and Ti–O"}, {"frequency_cm-1": 622, "symmetry": "B3u (∥ a)", "relative_intensity": 5, "raman_active": false, "kinetic_energy": "O 94%", "motion": "stretches Fe–O"}, {"frequency_cm-1": 639, "symmetry": "B2g", "relative_intensity": null, "raman_active": true, "kinetic_energy": "O 93%", "motion": "stretches Fe–O"}, {"frequency_cm-1": 666, "symmetry": "B1g", "relative_intensity": null, "raman_active": true, "kinetic_energy": "O 95%", "motion": "stretches Fe–O"}, {"frequency_cm-1": 733, "symmetry": "B2u (∥ b)", "relative_intensity": 29, "raman_active": false, "kinetic_energy": "O 93%", "motion": "stretches Ti–O and Fe–O"}, {"frequency_cm-1": 777, "symmetry": "Ag", "relative_intensity": null, "raman_active": true, "kinetic_energy": "O 96%", "motion": "stretches Ti–O and Fe–O"}, {"frequency_cm-1": 784, "symmetry": "B3g", "relative_intensity": null, "raman_active": true, "kinetic_energy": "O 83%, Ti 17%", "motion": "stretches Ti–O"}]}, "structure": {"cell": {"a": 3.734, "b": 9.875, "c": 9.945}, "sites": [["Fe", "8f", 0, 0.14, 0.0623], ["Ti", "4c", 0, 0.8191, 0.25], ["O", "4c", 0, 0.2527, 0.25], ["O", "8f", 0, 0.0474, 0.6188], ["O", "8f", 0, 0.3064, 0.5783]], "relaxed_in": "r²SCAN+U (U = 2.5 eV on Fe and 1.4 eV on Ti)", "starting_structure": "a calculated one from the Materials Project"}, "ground_state": {"method": "r²SCAN+U", "program": "dft", "energy_above_hull_meV_per_atom": 28, "magnetic_order": "antiferromagnetic"}, "notes_on_the_results": {"notes": ["The Born charges, as means over directions and each element's atoms, are 3.79 for Fe, 5.43 for Ti and −2.60 for O. A line's dipole needn't follow from the mean Born charges, since their principal values run from −4.70 to −0.92 for O.", "The remaining notes are on the crystal's structure and ground state.", "Another structure of this formula, one from the Materials Project in space group Cmc2_1, lies 9 meV per atom below the crystal."]}, "run_times": {"this_property": ["r²SCAN+U finite-difference Γ-point phonons with their ground state (32 atoms, 40 k-points, spin-polarised): 43 min on 16 vCPUs (AMD EPYC).", "r²SCAN+U single point with Berry-phase polarisation, 27 runs (32 atoms, 72 k-points, spin-polarised): 2.6 to 6.5 min each on 16 vCPUs (AMD EPYC), summing to 2.4 h.", "HSE06 single point (32 atoms, 12 k-points, spin-polarised): 44 s on 16 vCPUs (AMD EPYC).", "HSE06 DFPT permittivity and Born charges with their ground state (32 atoms, 12 k-points, spin-polarised): 22 min on 32 vCPUs (AMD EPYC).", "Together these used 61 vCPU-hours."]}}